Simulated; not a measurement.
{"formula": "Tm6Mn23", "space_group": "Fm-3m", "property": "Bader charges", "method": {"name": "r²SCAN, with Bader's analysis of the density", "program": "our DFT code", "known_error": "In our tests on ten compounds of lanthanides with 4f in the core, our DFT code's charge on the lanthanide was 0.03 to 0.08 e higher than VASP's, and no other element's differed by more."}, "notes": ["Sites are numbered by element in the order of the structure's list, and are given only where an element's atoms differ by 0.05 e or more.", "A Bader charge is not an oxidation state: in a salt it's usually smaller, and in an alloy it also counts how the atoms share the space.", "Our own script averages the atoms' charges, and gives any maximum of the density on a bond between two like atoms of a non-metal or metalloid to those atoms.", "Electrons between the atoms, as in an electride, count as an atom's unless the density has a maximum there.", "The remaining notes are on the crystal's structure and ground state.", "Tm is calculated as trivalent, with its 4f electrons held in the core, so their moment and levels are left out. Its PAW file is pslibrary's, regenerated with an added f projector that was set by agreement with VASP.", "r²SCAN can give a metal moments that are too large, or that the real one lacks, and can choose the wrong order.", "r²SCAN's large moments on Mn made several metals' volumes over 5% too large in our tests."], "structure": {"cell": {"a": 12.6}, "sites": [["Tm", "24e", 0.2964, 0, 0], ["Mn", "4a", 0, 0, 0], ["Mn", "24d", 0, 0.25, 0.25], ["Mn", "32f", 0.1194, 0.1194, 0.1194], ["Mn", "32f", 0.3229, 0.3229, 0.3229]], "relaxed_in": "r²SCAN", "starting_structure": "a calculated one from the Materials Project"}, "values": {"mean_charges_e": {"Tm": 1.25, "Mn": -0.33}, "charges_of_unlike_sites_e": {"Mn1": -0.53, "Mn2": -0.51, "Mn3": -0.1, "Mn4": -0.38}, "mean_basin_volumes_Å3": {"Tm": 18.9, "Mn": 16.8}, "electrons_outside_the_atoms_per_formula_unit": 0.04}, "ground_state": {"method": "r²SCAN", "program": "our DFT code", "energy_above_hull_meV_per_atom": 0, "magnetic_order_without_4f_moments": "ferrimagnetic"}, "notes_on_the_results": {"notes": ["The density has maxima away from the nuclei, whose 0.04 electrons per formula unit belong to no atom."]}, "run_times": {"this_property": ["Our DFT code, r²SCAN single point with Bader charges (29 atoms, 6×6×6 k-mesh, spin-polarised): 97 s on 16 vCPUs (Intel Xeon)."]}}